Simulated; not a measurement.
{"formula": "C9H11BrN2O3", "space_group": "P-1", "property": "refractive index and optical absorption", "method": {"name": "r²SCAN+rVV10 by independent particles, moved to HSE06's gap, without excitons, local fields, phonons or spin–orbit coupling", "program": "dft", "known_error": "In our tests on three crystals of molecules or rare-gas atoms the refractive index was 6 to 9% too high, partly because their relaxed cells are denser than the measured ones."}, "notes": ["Local fields, which are strong in a molecule or a molecular ion, would lower the index most along its bonds, and can halve the birefringence, though they hardly changed a carbonate's.", "The onsets rest on HSE06's gap, which is too narrow in such crystals, and leave out excitons, which lower a real edge and so take back much of that error, or reverse it. In our two tests, that gap lay 0.3 and 0.4 eV above the measured edge of absorption.", "Coordinates of k are in the reciprocal axes of the conventional cell.", "The remaining notes are on the crystal's structure and ground state.", "In a crystal of molecules, the gap in r²SCAN+rVV10 was typically 35 to 45% narrower than by G₀W₀ in our tests."], "values": {"refractive_index_at_long_wavelengths": 1.73, "electronic_permittivity": 2.99, "refractive_index_at_589_nm": 1.77, "refractive_index_at_589_nm_by_polarisation": {"at 28° from b": 1.57, "at 47° from a": 1.8, "at 10° from c": 1.92}, "birefringence_at_long_wavelengths": 0.306, "birefringence_at_589_nm": 0.348, "abbe_number": 25, "onset_of_direct_absorption_at_1_per_μm_eV": 4.29, "onset_above_band_gap_eV": 0.04, "onset_of_direct_absorption_at_10_per_μm_eV": 4.3, "direct_absorption_at_589_nm_per_μm": 0, "efficiency_of_an_ideal_solar_cell_0.5_μm_thick_by_direct_absorption_percent": 0.0}, "structure": {"cell": {"a": 7.738, "b": 7.735, "c": 9.165, "alpha": 102.03, "beta": 97.97, "gamma": 108}, "sites": [["C", "2i", 0.0039, 0.3652, 0.2095], ["C", "2i", 0.149, 0.907, 0.2515], ["C", "2i", 0.1711, 0.6072, 0.8574], ["C", "2i", 0.217, 0.9811, 0.5348], ["C", "2i", 0.2572, 0.5107, 0.7412], ["C", "2i", 0.3544, 0.1124, 0.6547], ["C", "2i", 0.4113, 0.1819, 0.4376], ["C", "2i", 0.4779, 0.239, 0.595], ["C", "2i", 0.4839, 0.2672, 0.3212], ["H", "2i", 0.083, 0.7649, 0.261], ["H", "2i", 0.0427, 0.9579, 0.2048], ["H", "2i", 0.1015, 0.859, 0.5343], ["H", "2i", 0.1388, 0.5241, 0.9399], ["H", "2i", 0.155, 0.3793, 0.6669], ["H", "2i", 0.1883, 0.2601, 0.1509], ["H", "2i", 0.2437, 0.9048, 0.1746], ["H", "2i", 0.2714, 0.7446, 0.924], ["H", "2i", 0.257, 0.5994, 0.5379], ["H", "2i", 0.368, 0.4777, 0.8033], ["H", "2i", 0.4029, 0.6385, 0.3419], ["O", "2i", 0.0686, 0.2742, 0.1043], ["O", "2i", 0.0795, 0.4221, 0.3453], ["O", "2i", 0.3844, 0.2418, 0.1931], ["N", "2i", 0.2524, 0.0251, 0.4032], ["N", "2i", 0.3358, 0.6239, 0.643], ["Br", "2i", 0.3686, 0.1262, 0.863]], "relaxed_in": "r²SCAN+rVV10", "starting_structure": "a measured one from the Crystallography Open Database"}, "ground_state": {"method": "r²SCAN+rVV10", "program": "dft", "energy_above_hull_meV_per_atom": 230, "magnetic_order": "none"}, "notes_on_the_results": {"notes": ["Every transition is moved up by 0.78 eV, which makes the least direct gap 4.29 eV, as in HSE06. The band gap in HSE06 is 4.25 eV, and without phonons nothing is absorbed between the two.", "The transition across r²SCAN+rVV10's least direct gap, at the zone-boundary point k = (0.5, 0, 0), is allowed: its Kane energy 2|p|²/m is 1.23 eV, as a mean over polarisations.", "Some polarisation reaches 1 per μm at 4.29 eV, and at 5.10 eV all of them do, a spread of 0.80 eV. The first polarisation lies at 46° from c and the last at 34° from a, 82° apart. In between, the strongest absorption falls back to 1.2 per μm, at 4.64 eV.", "Up to 11 eV, the mean ε₂, smoothed by 0.1 eV, has 7 peaks, of which the lowest in energy and the most prominent are 1.9 at 4.4 eV, 2.3 at 4.8 eV, 1.6 at 5.9 eV and 2.4 at 7.9 eV.", "The remaining notes are on the crystal's structure and ground state.", "Its volume ends 6% smaller than in the measured structure from which it began. The calculation leaves out thermal and zero-point expansion."]}, "run_times": {"this_property": ["HSE06 single point with band energies (52 atoms, 12 k-points, bands at 7 k-points): 29 s on 16 vCPUs (AMD EPYC).", "r²SCAN+rVV10 single point with independent-particle optics (52 atoms, 45 k-points, 205 bands, k·p interpolation between the k-points): 45 s on 16 vCPUs (AMD EPYC).", "r²SCAN+rVV10 single point with independent-particle optics (52 atoms, 45 k-points, 1 k-point for the optics, 78 empty bands): 27 s on 16 vCPUs (AMD EPYC).", "Together these used 27 vCPU-minutes."]}}